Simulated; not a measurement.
{"formula": "CoRhAl2", "space_group": "P4/mmm", "property": "plasma frequency and Fermi velocity", "method": {"name": "r²SCAN", "program": "The DFT code and BoltzTraP2 26.3.1", "known_error": "In our tests on 28 metals, its plasma frequencies missed the measured ones by 13% in the median and were mostly too high, most of all in the magnets Fe and FeSn, at 1.7 and 2.6 times the measured."}, "notes": ["BoltzTraP2 interpolated the bands from 196 irreducible k-points. The sums over the Fermi surface are at 300 K, without spin–orbit coupling. The plasma frequency is Drude's, unscreened. All electrons are taken to have one mean free path λ, which isn't calculated. Correlations that make electrons heavier are left out.", "These are the figures of the magnetic order that is given, and can change much with that order.", "The remaining notes are on the crystal's structure and ground state.", "r²SCAN puts the magnetic metals Cr, Fe and Co too low in energy beside many of their compounds, so one that has been made can seem unstable, most of all where that element is among its competing phases.", "r²SCAN can give a metal moments that are too large, or that the real one lacks, and can choose the wrong order."], "caution": "The crystal's structure or ground state is in some doubt; see the notes after the results.", "values": {"plasma_frequency_eV": 4.57, "rms_fermi_velocity_1e5_m_per_s": 7.57, "resistivity_times_mean_free_path_1e-16_ohm_m2": 18.9, "lowest_plasma_frequency_eV": 4.08, "highest_plasma_frequency_eV": 4.8, "resistivity_times_mean_free_path_along_best_axis_1e-16_ohm_m2": 17.0, "resistivity_times_mean_free_path_along_worst_axis_1e-16_ohm_m2": 24.5}, "structure": {"cell": {"a": 4.151, "c": 2.9}, "sites": [["Co", "1a", 0, 0, 0], ["Rh", "1c", 0.5, 0.5, 0], ["Al", "2e", 0, 0.5, 0.5]], "relaxed_in": "r²SCAN", "starting_structure": "a calculated one from the Alexandria database"}, "ground_state": {"method": "r²SCAN", "program": "dft", "energy_above_hull_meV_per_atom": 22, "magnetic_order": "antiferromagnetic"}, "notes_on_the_results": {"notes": ["The plasma frequency is 4.80 eV in the ab plane and 4.08 along c, with a root mean square of 4.57. On their own k-mesh, these sums have 0.17 states per eV and atom at the Fermi level.", "The resistivity times λ is 17.0 × 10⁻¹⁶ Ω m² in the ab plane and 24.5 along c, with a harmonic mean of 18.9.", "The remaining notes are on the crystal's structure and ground state.", "Another structure of this formula, one from Alexandria in space group P4/mmm too but with its atoms arranged differently, lies 14 meV per atom below the crystal."]}, "run_times": {"this_property": ["r²SCAN single point with band energies, 3 runs (8 atoms, 864 k-points, spin-polarised): from 9 s (bands at 75 k-points) to 21 s (bands at 196 k-points) on 16 vCPUs (Intel Xeon), summing to 44 s.", "BoltzTraP2, band interpolation and Boltzmann transport, 2 runs (8 atoms, 8 bands): 11 s (75 irreducible k-points) and 11 s (196 irreducible k-points) on 4 vCPUs (AMD EPYC).", "Together these used 13 vCPU-minutes."]}}